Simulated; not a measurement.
{"material": "amorphous SiO₂/largely crystalline HfO₂ with an oxide layer of 75% Mg and 25% Ge", "family": "dipole layers between amorphous silica and largely crystalline hafnia", "design": {"dopant": "Ge", "codopant": "Mg", "share": 75}, "added_cations_1e14_per_cm2": {"Ge": 1.81, "Mg": 5.44}, "method": "Learned potentials made this structure. NEP89 quenched the two films, and PET-MAD relaxed them, and then, with every mass set to 25 u, melted the middle of the stack at 5000 K, held it at 3200 K for 4.5 ps, cooled it to 1400 K in 9 ps and then to 100 K, and relaxed it. r²SCAN at 500 eV (PAW, Γ point, dipole correction) then relaxed it for up to 12 steps, towards 0.12 eV/Å. Atoms tagged 0 stayed where the potentials put them, and those tagged 2 moved as one body. The undoped stacks' and crystalline oxides' values were calculated beforehand in the DFT code, with the same PAW files. A threshold shift is the vacuum step of a blank, which is the same stack with a layer of HfO₂, less this stack's.", "check_against_measurements": "This method missed its check: for six elements, differences between mean shifts were 0.32 V off, where 0.25 was allowed and predicting no change gives 0.44. That supports a large change's direction, and not its size. The other quantities are unchecked. No measured shift was compared for Ge.", "limits": "There is no silicon channel, gate metal or fixed charge, and the layer was put at the interface by hand. The potentials have no explicit long-range electrostatics. PET-MAD's energies favour large dipoles more than r²SCAN's do, so it probably exaggerates differences between layers. The slab's free faces can set its gap. The melt's height is fixed by an assumed volume for each oxide, which the added thickness mostly repeats.", "note": "This is one small glass. Its step scatters from glass to glass by 0.6 to 1.2 V, depending on the layer, so only the mean of many is a prediction. A state's shares are as the DFT code divides it among the atoms, and another division would give other shares.", "zero_of_the_shifts": "The blank only adds HfO₂ to HfO₂, which should shift nothing, yet its vacuum step lies 0.26 ± 0.05 V from that of the stack with no layer, for an unknown cause. So the zero of these shifts is unsure by about that much, and those from the blank were mostly more negative than the measured ones.", "threshold_shift_of_all_cells_V": {"mean": -0.305, "standard_error": 0.086, "cells": 127, "mean_from_the_stack_with_no_layer": -0.042}, "r2SCAN": {"vacuum_step_hafnia_less_silica_eV": -1.016, "slab_gap_eV": 4.365, "highest_filled_state_shares": {"Si": 0.04, "O": 0.95, "Hf": 0.0, "Ge": 0.0, "Mg": 0.01}, "lowest_empty_state_shares": {"Si": 0.01, "O": 0.43, "Hf": 0.54, "Ge": 0.02, "Mg": 0.01}, "threshold_shift_V": -0.767, "largest_force_left_eV_per_angstrom": 0.105, "dopants": {"Ge": {"effective_coordination_number": 4.28, "oxygen_bond_angstrom": 1.779, "share_of_its_oxygens_on_Si": 0.33, "share_of_its_oxygens_on_Hf": 0.67}, "Mg": {"effective_coordination_number": 4.18, "oxygen_bond_angstrom": 2.032, "share_of_its_oxygens_on_Si": 0.61, "share_of_its_oxygens_on_Hf": 0.57}}, "Si_O_Si_bridges": 41, "oxygens_on_one_Si": 14, "O_O_bonds": 0}, "structure_from_the_learned_potentials": {"cell_angstrom": [10.5, 10.5, 29.0], "elements": "Si Si Si O O Si O Si O O O O O Si O Si O Si O O O Si O O Si O O O O O Si Si Si O Si Si O Si O O O O Si O Si O O O O O Si Si O O O Si Si O O O Si O O Si O O O O O O O O O O Hf O Hf Hf Hf O O Hf O O O O O O Hf Hf O Hf Hf O O Hf Hf O O Hf Hf Hf O O O Hf O Hf O Hf Hf O O O O O Hf O O Hf O O O O O O O O O O Hf O O O O O Hf O O Hf O O O Hf O O Ge O O Mg O O Ge Mg O Mg Mg O O O Mg Mg", "tags": "011111111000010101011101111100100011001111100111110000000001000010010111211122221121122112212122121221212111221211121122111121211211222121222221111111111111111111", "positions_angstrom": [[6.223, 4.49, 6.85], [6.186, 4.64, 9.824], [8.084, 2.649, 10.8], [3.41, 2.994, 12.062], [7.969, 7.839, 13.498], [0.681, 5.746, 11.351], [0.775, 5.019, 9.872], [1.496, 8.195, 15.188], [5.965, 6.454, 17.629], [4.187, 0.811, 6.199], [7.568, 8.087, 6.301], [6.368, 3.982, 8.378], [7.666, 4.291, 6.102], [4.094, 7.054, 13.928], [9.73, 7.758, 7.782], [4.345, 1.67, 12.177], [4.166, 2.169, 8.393], [7.212, 1.667, 13.536], [9.373, 4.705, 8.036], [8.313, 2.35, 12.423], [3.552, 0.758, 13.253], [4.331, 6.735, 10.955], [4.89, 8.663, 6.654], [6.225, 3.646, 17.625], [9.122, 7.665, 12.334], [7.317, 5.774, 9.94], [5.795, 7.469, 11.238], [6.752, 9.914, 11.042], [3.679, 10.112, 8.493], [10.27, 10.38, 7.51], [7.355, 10.473, 9.706], [9.988, 9.17, 8.523], [6.169, 7.696, 7.11], [6.127, 0.39, 8.674], [7.04, 7.345, 10.146], [1.95, 3.068, 12.774], [9.416, 6.224, 5.752], [9.2, 7.764, 6.247], [9.44, 3.479, 10.393], [0.777, 2.051, 12.287], [3.75, 6.438, 12.443], [9.785, 6.101, 12.225], [1.94, 8.514, 10.398], [8.571, 9.499, 9.2], [10.389, 3.931, 9.049], [4.751, 5.326, 10.198], [8.148, 1.383, 9.877], [6.684, 3.455, 10.807], [1.188, 7.233, 11.138], [9.982, 9.026, 12.671], [9.216, 4.729, 6.406], [3.746, 9.859, 6.872], [6.428, 7.874, 8.733], [5.076, 3.48, 6.244], [2.205, 9.547, 6.332], [0.645, 10.102, 6.176], [0.906, 2.618, 6.507], [0.977, 9.071, 9.144], [0.717, 1.18, 5.704], [1.25, 4.567, 12.366], [3.995, 2.358, 6.773], [5.842, 6.102, 6.811], [2.51, 2.918, 6.381], [4.596, 0.791, 9.156], [4.442, 0.998, 10.729], [0.59, 2.769, 8.127], [10.373, 3.712, 5.83], [3.367, 7.678, 10.053], [10.183, 8.895, 5.481], [1.936, 9.522, 14.268], [5.793, 1.904, 12.82], [8.393, 7.776, 10.896], [9.788, 4.622, 21.697], [4.356, 10.127, 15.924], [6.249, 2.345, 19.282], [2.774, 5.65, 18.016], [1.039, 0.487, 21.99], [6.288, 8.396, 23.087], [2.784, 3.149, 23.089], [6.288, 9.87, 21.697], [9.434, 2.658, 17.185], [7.868, 9.972, 18.03], [6.287, 1.897, 21.504], [1.069, 0.752, 19.896], [10.486, 7.646, 14.94], [4.536, 1.852, 23.462], [1.038, 1.858, 23.462], [8.075, 0.607, 19.81], [2.779, 2.124, 19.456], [9.787, 3.151, 23.089], [2.789, 9.872, 21.703], [9.786, 6.872, 19.36], [6.284, 3.148, 23.088], [10.361, 5.794, 17.654], [1.038, 7.106, 23.462], [9.791, 8.4, 23.091], [1.248, 9.888, 18.292], [2.788, 1.9, 21.504], [4.586, 8.664, 13.568], [4.537, 0.486, 21.988], [4.535, 5.734, 21.982], [4.558, 10.297, 17.94], [6.291, 7.146, 21.5], [4.586, 6.288, 19.853], [8.033, 1.853, 23.46], [9.033, 9.494, 14.59], [6.354, 0.945, 17.773], [9.656, 1.958, 19.259], [8.038, 7.103, 23.456], [1.037, 5.739, 21.986], [6.477, 7.209, 19.316], [1.034, 4.3, 23.515], [9.889, 3.912, 14.671], [7.931, 9.044, 16.189], [10.177, 0.618, 14.828], [4.536, 4.294, 23.51], [7.792, 3.614, 16.451], [1.074, 5.811, 19.887], [9.794, 1.902, 21.505], [2.788, 8.398, 23.089], [7.471, 0.07, 13.72], [1.016, 3.262, 19.227], [3.274, 8.902, 18.702], [0.836, 8.272, 19.382], [8.036, 4.295, 23.511], [9.872, 0.169, 17.97], [9.79, 9.872, 21.702], [8.409, 8.225, 18.861], [1.455, 3.718, 16.733], [6.287, 4.619, 21.697], [2.724, 7.136, 19.421], [7.323, 2.489, 14.893], [4.539, 7.101, 23.456], [2.786, 7.149, 21.502], [9.798, 7.152, 21.503], [4.527, 0.822, 19.789], [8.036, 5.734, 21.984], [1.506, 8.757, 16.677], [2.784, 4.622, 21.7], [8.037, 0.484, 21.989], [4.54, 9.542, 23.514], [8.036, 9.544, 23.514], [1.04, 9.548, 23.519], [0.409, 2.514, 15.562], [2.136, 9.706, 11.389], [6.036, 9.061, 18.619], [3.664, 9.959, 14.371], [5.288, 6.426, 14.71], [2.008, 2.868, 14.357], [6.734, 6.868, 15.877], [4.336, 3.351, 19.288], [8.089, 3.121, 19.465], [1.23, 4.721, 18.143], [9.934, 5.795, 15.608], [2.698, 0.886, 17.843], [6.444, 8.975, 12.659], [4.73, 4.958, 18.126], [8.038, 5.952, 19.886], [8.064, 5.47, 15.936], [2.679, 7.139, 14.777], [9.888, 3.551, 12.737], [0.966, 0.019, 12.656]]}, "structure_after_r2SCAN": {"cell_angstrom": [10.5, 10.5, 29.0], "elements": "Si Si Si O O Si O Si O O O O O Si O Si O Si O O O Si O O Si O O O O O Si Si Si O Si Si O Si O O O O Si O Si O O O O O Si Si O O O Si Si O O O Si O O Si O O O O O O O O O O Hf O Hf Hf Hf O O Hf O O O O O O Hf Hf O Hf Hf O O Hf Hf O O Hf Hf Hf O O O Hf O Hf O Hf Hf O O O O O Hf O O Hf O O O O O O O O O O Hf O O O O O Hf O O Hf O O O Hf O O Ge O O Mg O O Ge Mg O Mg Mg O O O Mg Mg", "tags": "011111111000010101011101111100100011001111100111110000000001000010010111211122221121122112212122121221212111221211121122111121211211222121222221111111111111111111", "positions_angstrom": [[6.223, 4.49, 6.85], [6.212, 4.636, 9.819], [8.101, 2.644, 10.778], [3.527, 2.979, 12.018], [8.043, 7.782, 13.449], [0.748, 5.73, 11.312], [0.808, 5.01, 9.834], [1.614, 8.068, 15.082], [6.112, 6.309, 17.488], [4.187, 0.811, 6.199], [7.568, 8.087, 6.301], [6.368, 3.982, 8.378], [7.666, 4.291, 6.102], [4.205, 6.97, 13.834], [9.73, 7.758, 7.782], [4.42, 1.634, 12.175], [4.166, 2.169, 8.393], [7.302, 1.604, 13.503], [9.373, 4.705, 8.036], [8.371, 2.294, 12.378], [3.629, 0.718, 13.248], [4.369, 6.745, 10.889], [4.89, 8.663, 6.654], [6.384, 3.498, 17.521], [9.184, 7.608, 12.278], [7.358, 5.753, 9.913], [5.838, 7.462, 11.198], [6.808, 9.957, 11.057], [3.679, 10.112, 8.493], [10.27, 10.38, 7.51], [7.365, 10.492, 9.694], [9.988, 9.17, 8.523], [6.169, 7.696, 7.11], [6.127, 0.39, 8.674], [7.081, 7.322, 10.113], [2.055, 3.067, 12.693], [9.416, 6.224, 5.752], [9.2, 7.764, 6.247], [9.459, 3.484, 10.395], [0.883, 2.054, 12.198], [3.79, 6.395, 12.358], [9.844, 6.058, 12.167], [1.974, 8.518, 10.373], [8.571, 9.499, 9.2], [10.389, 3.931, 9.049], [4.779, 5.343, 10.127], [8.162, 1.41, 9.814], [6.702, 3.456, 10.814], [1.247, 7.217, 11.102], [10.05, 8.965, 12.594], [9.216, 4.729, 6.406], [3.746, 9.859, 6.872], [6.428, 7.874, 8.733], [5.076, 3.48, 6.244], [2.205, 9.547, 6.332], [0.645, 10.102, 6.176], [0.906, 2.618, 6.507], [0.977, 9.071, 9.144], [0.717, 1.18, 5.704], [1.35, 4.565, 12.311], [3.995, 2.358, 6.773], [5.842, 6.102, 6.811], [2.51, 2.918, 6.381], [4.596, 0.791, 9.156], [4.476, 0.961, 10.727], [0.59, 2.769, 8.127], [10.373, 3.712, 5.83], [3.4, 7.691, 10.001], [10.183, 8.895, 5.481], [2.048, 9.403, 14.188], [5.871, 1.844, 12.817], [8.435, 7.752, 10.854], [9.97, 4.448, 21.566], [4.497, 9.969, 15.831], [6.402, 2.176, 19.157], [2.942, 5.484, 17.889], [1.221, 0.313, 21.859], [6.47, 8.221, 22.956], [2.966, 2.975, 22.958], [6.47, 9.695, 21.567], [9.637, 2.525, 17.074], [8.033, 9.802, 17.95], [6.469, 1.723, 21.373], [1.248, 0.578, 19.78], [10.611, 7.526, 14.807], [4.718, 1.678, 23.331], [1.22, 1.683, 23.331], [8.265, 0.425, 19.701], [2.938, 1.96, 19.324], [9.969, 2.977, 22.958], [2.971, 9.698, 21.573], [9.963, 6.696, 19.234], [6.466, 2.973, 22.958], [10.542, 5.597, 17.522], [1.22, 6.931, 23.332], [9.973, 8.226, 22.96], [1.414, 9.719, 18.194], [2.97, 1.725, 21.373], [4.676, 8.582, 13.479], [4.719, 0.311, 21.858], [4.717, 5.56, 21.852], [4.728, 10.116, 17.841], [6.473, 6.971, 21.369], [4.767, 6.103, 19.722], [8.215, 1.678, 23.33], [9.158, 9.436, 14.493], [6.52, 0.773, 17.665], [9.844, 1.793, 19.127], [8.22, 6.928, 23.325], [1.219, 5.564, 21.856], [6.654, 7.019, 19.179], [1.216, 4.125, 23.385], [10.041, 3.815, 14.616], [8.096, 8.934, 16.088], [10.371, 0.531, 14.638], [4.718, 4.119, 23.379], [7.986, 3.522, 16.407], [1.252, 5.632, 19.754], [9.976, 1.727, 21.375], [2.97, 8.224, 22.958], [7.582, 0.013, 13.685], [1.165, 3.097, 19.169], [3.442, 8.715, 18.564], [1.017, 8.091, 19.268], [8.218, 4.121, 23.381], [10.048, 0.027, 17.848], [9.972, 9.698, 21.572], [8.588, 8.027, 18.699], [1.706, 3.442, 16.716], [6.469, 4.445, 21.566], [2.905, 6.96, 19.292], [7.464, 2.415, 14.857], [4.721, 6.926, 23.325], [2.968, 6.975, 21.371], [9.98, 6.977, 21.372], [4.692, 0.653, 19.666], [8.218, 5.56, 21.854], [1.601, 8.602, 16.577], [2.966, 4.447, 21.57], [8.219, 0.31, 21.858], [4.722, 9.368, 23.383], [8.218, 9.37, 23.384], [1.222, 9.373, 23.388], [0.579, 2.404, 15.468], [2.19, 9.698, 11.37], [6.215, 8.894, 18.544], [3.759, 9.864, 14.296], [5.429, 6.331, 14.554], [2.137, 2.848, 14.268], [6.877, 6.755, 15.73], [4.494, 3.18, 19.162], [8.252, 2.93, 19.299], [1.412, 4.539, 18.048], [10.072, 5.699, 15.498], [2.87, 0.7, 17.737], [6.526, 8.934, 12.624], [4.885, 4.79, 17.969], [8.224, 5.77, 19.75], [8.215, 5.37, 15.857], [2.817, 7.028, 14.716], [9.978, 3.476, 12.671], [1.024, 0.02, 12.642]]}, "run_times": ["melt and quench of 2 cells with the learned potential PET-MAD, 64 runs (162 atoms): 1,965 to 5,062 s each on 4 vCPUs (AMD EPYC, Intel Xeon).", "r²SCAN relaxation, 128 runs (162 atoms): 95 to 1,274 s each on 16 vCPUs (AMD EPYC, Intel Xeon).", "HSE06 single point, 3 runs (162 atoms): 422 to 584 s each on 16 vCPUs (AMD EPYC)."]}